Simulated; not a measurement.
{"formula": "ScZr2C2", "space_group": "Immm", "property": "optical response and colour of a metal", "method": {"name": "r²SCAN", "program": "dft", "known_error": "In our tests on 21 metals, its reflectance near 633 nm missed the measured one by 4 percentage points in the median, but by 19 to 28 in copper, TiN and AuAl₂, and in an earlier test by 38 in VN."}, "notes": ["The spectrum is that of independent particles, without local fields or spin–orbit coupling. The free electrons' damping isn't calculated, but taken as 0.1 eV. The transitions between bands are smeared by 0.1 eV, and their lifetimes, which would smooth peaks and dips, are left out.", "A reflectance is a flat surface's at normal incidence, and the colour is that of its mirror reflection in daylight. They and ε are means over polarisations. The film is free-standing and has that mean ε, and the sunlight is AM1.5G. The sphere is far smaller than the wavelength, and a value for a range is a mean over photon energy.", "The lowest plasmon is taken as the first energy at which ε₁ rises through zero with an ε₂ under 2, or under 5 if that zero is sharp. The strongest peak of energy loss can lie far higher. Over 8 eV ε₁ often grazes zero, so the plasmon can be many eV wide, and another zero could have counted. Its energy hasn't been tested against measurement."], "structure": {"cell": {"a": 3.367, "b": 4.698, "c": 9.919}, "sites": [["Sc", "2a", 0, 0, 0], ["Zr", "4i", 0, 0, 0.3211], ["C", "4j", 0.5, 0, 0.1705]], "relaxed_in": "r²SCAN", "starting_structure": "a calculated one from the Alexandria database"}, "values": {"unscreened_plasma_energy_of_free_electrons_eV": 3.37, "least_unscreened_plasma_energy_over_polarisations_eV": 3.09, "polarisation_of_plasmon_and_onset": "along c", "lowest_plasmon_eV": 16.29, "interband_onset_eV": null, "reflectance_percent": {"450 nm": 36, "550 nm": 38, "633 nm": 39, "650 nm": 39}, "permittivity_at_633_nm": {"ε1": 4.9, "ε2": 11}, "interband_ε2": {"0.5 eV": 17, "0.75 eV": 22, "1 eV": 19, "1.25 eV": 19, "1.5 eV": 15, "2 eV": 11, "3 eV": 10, "5 eV": 9.8}, "colour_CIELAB": {"L*": 68, "a*": 0, "b*": 2, "C*": 2}, "sunlight_absorbed_by_an_opaque_piece_percent": 55, "daylight_through_a_10_nm_film_percent": 38, "width_of_hyperbolic_range_eV": 0.0, "absorption_of_a_small_sphere_in_water_um2_per_um3": {"400 to 700 nm": 16, "700 to 1350 nm": 8.0}, "mean_interband_ε2_from_800_to_2500_nm": 19}, "ground_state": {"method": "r²SCAN", "program": "dft", "energy_above_hull_meV_per_atom": 58, "magnetic_order": "none"}, "notes_on_the_results": {"notes": ["The free electrons' plasma energy is 3.37 eV (3.5 along a, 3.1 along b and 3.5 along c). The plasmon is given for light polarised along c, where the crystal conducts best. That polarisation's ε₁ first rises through zero at 0.86 eV, but with an ε₂ of 20 that is too damped to count as a plasmon. The lowest zero that is sharp, or has little loss, is the plasmon at 16.29 eV.", "Up to 8 eV, the mean ε₂ of the transitions between bands has local peaks of 22 at 0.8 eV and 10 at 4.7 eV. For light polarised along c, the ε₂ of the transitions between bands is already over 1 at 0.3 eV, the lowest energy that is looked at, so no onset is given. A clear window, in which it stays under 1 just above the plasmon, is looked for only where the plasmon lies under 5 eV.", "At 633 nm, depending on the polarisation, it reflects 43% along a, 38% along b and 36% along c, a contrast of 6 points by the unrounded values.", "Between 0.5 and 5 eV, a small sphere of it in water absorbs with its most prominent peak at 3.30 eV, where its cross-section for each volume is 28 μm² per μm³ and ε is 1.1 + 7.2i for the polarisation that absorbs most. By 5 eV that cross-section has risen further, to 44. The sphere's plasmon needs ε₁ near −3.5 and a small ε₂.", "From 5.12 eV to 6.19 eV, ε₁ is negative for one polarisation and positive for another, and that is the widest of several such stretches. But to count as hyperbolic it has to be larger in size than ε₂ in both, and no such range is 0.05 eV wide. Within that stretch it comes nearest at 5.36 eV, where ε is −0.74 + 8.8i along a, 1.7 + 8.8i along b and 0.98 + 9.0i along c."]}, "run_times": {"this_property": ["r²SCAN single point with independent-particle optics (5 atoms, 960 k-points, 480-point k-mesh for the optics, 63 bands, k·p interpolation between the k-points): 39 s on 4 vCPUs (AMD EPYC)."]}}